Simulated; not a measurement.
{"formula": "C6H6ClNO2S", "space_group": "Cc", "property": "relaxed structure and formation energy", "method": {"name": "r²SCAN+rVV10", "program": "dft", "known_error": "On molecular and organic crystals with hydrogen in our tests, none with a Hubbard U, it put 14 formation energies 0.1 eV per atom below their measured enthalpies, and made volumes 5% too small, on average. Its competing phases and elements may have used any of our builds. Put on one zero, their energies agreed within 0.13 meV per atom in nine of ten, but about one magnetic run in fifty ended in another state."}, "notes": ["The hull is built from a list of measured and predicted phases of these elements, in the same method. Most of those were relaxed by a learned potential and then loosely by DFT, which in a few left the potential's cell as it was.", "The formation energy leaves out zero-point energy, which matters with so much hydrogen, and in our tests those of compounds rich in N–H bonds lay 0.06 to 0.19 eV per atom below their measured enthalpies.", "The cohesive energy is relative to free atoms, and not to free molecules.", "An organic compound can lie far above the hull and still keep, since its bonds change only over high barriers.", "The groups are judged by their atoms' distances, and leave out bonds to metals.", "A label such as C1 counts that element's sites, in the structure's order.", "The formation energy is relative to graphite, H₂ molecules, O₂ molecules, N₂ molecules, orthorhombic S₈ and Cl₂ molecules.", "Our list of phases has no other structure of this formula, so none was compared.", "In a crystal of molecules, the gap in r²SCAN+rVV10 was typically 35 to 45% narrower than by G₀W₀ in our tests."], "values": {"formation_energy_eV_per_atom": -0.268, "energy_above_hull_meV_per_atom": 291, "cohesive_energy_eV_per_atom": 4.69, "band_gap_eV": 4.23, "gap_is_direct": false, "least_direct_gap_eV": 4.25, "density_g_per_cm3": 1.7, "volume_Å3_per_atom": 11.03, "magnetic_order": "none", "covalent_groups_of_non_metals_per_formula_unit": {"C6H6ClNO2S": 1}, "dimensions_of_bonding": 0, "is_polar": true, "nearest_neighbours_Å": {"H–N": 1.02, "C–H": 1.08, "C–C": 1.39, "O–S": 1.44, "C–Cl": 1.73}, "neighbours": {"C1, C2, C4 and C6": "1 H at 1.08 Å and 2 C at 1.39 Å (C–C–C 120 to 121°)", "C3": "2 C at 1.39 and 1.40 Å (119° apart) and 1 S at 1.77 Å", "C5": "2 C at 1.39 and 1.40 Å (120° apart) and 1 Cl at 1.73 Å", "H1 and H3": "1 N at 1.02 Å, facing 1 O at 1.89 to 1.91 Å (N–H···O 151 to 165°)", "H2, H4, H5 and H6": "1 C at 1.08 Å", "O1 and O2": "1 S at 1.44 Å", "N": "2 H at 1.02 Å (115° apart) and 1 S at 1.61 Å", "S": "2 O at 1.44 Å (119° apart), 1 N at 1.61 Å and 1 C at 1.77 Å", "Cl": "1 C at 1.73 Å"}, "lowest_mixture_of_other_formulas": [{"formula": "NH4Cl", "space_group": "P-43m", "share_of_atoms": 0.353, "formation_energy_eV_per_atom": -0.706, "structure_is_from": "the Materials Project"}, {"formula": "C", "share_of_atoms": 0.324}, {"formula": "H2O", "space_group": "R-3", "share_of_atoms": 0.176, "formation_energy_eV_per_atom": -1.067, "structure_is_from": "the Materials Project"}, {"formula": "CO2", "space_group": "Pa-3", "share_of_atoms": 0.088, "formation_energy_eV_per_atom": -1.384, "structure_is_from": "the Materials Project"}, {"formula": "S", "share_of_atoms": 0.059}], "energy_above_that_mixture_meV_per_atom": 291}, "measured": ["Measured at 299 K: a = 6.955 Å, b = 14.848 Å, c = 7.751 Å and β = 91.51° (Gowda et al., Acta Crystallographica E, 2009; COD 2222994). The relaxed volume is 6.3% smaller. In the measured cell, the relaxed fractional coordinates put every atom but H within 0.17 Å of its measured place, and every H within 0.29 Å. A measured place of H is often rough, above all where it was found with X-rays, which hardly see H and put it too near the atom that it is bonded to.", "Measured: volume 11.77 Å³/atom (299 K, diffraction)."], "structure": {"cell": {"a": 7.021, "b": 14.392, "c": 7.429, "beta": 92.93}, "sites": [["C", "4a", 0, 0.0423, 0], ["C", "4a", -0.0002, 0.0539, 0.4891], ["C", "4a", 0.1602, 0.0927, 0.9555], ["C", "4a", 0.1605, 0.1001, 0.4338], ["C", "4a", 0.3217, 0.0456, 0.9015], ["C", "4a", 0.322, 0.0506, 0.3905], ["H", "4a", 0.0589, 0.2596, 0.7018], ["H", "4a", 0.1628, 0.1751, 0.4228], ["H", "4a", 0.3032, 0.2556, 0.73], ["H", "4a", 0.3768, 0.4208, 0.5441], ["H", "4a", 0.3749, 0.4073, 0.024], ["H", "4a", 0.4479, 0.0864, 0.3484], ["O", "4a", 0.3077, 0.2436, 0.0988], ["O", "4a", 0.4592, 0.2637, 0.5275], ["N", "4a", 0.1762, 0.2652, 0.788], ["S", "4a", 0.1503, 0.2152, 0.9789], ["Cl", "4a", 0.0253, 0.3948, 0.3463]], "relaxed_in": "r²SCAN+rVV10", "before_relaxation": {"source": "a measured one from the Crystallography Open Database", "space_group": "Cc", "cell": {"a": 6.955, "b": 14.848, "c": 7.751, "beta": 91.51}, "sites": [["C", "4a", 0, 0.0403, 0], ["C", "4a", 0.0049, 0.0533, 0.4873], ["C", "4a", 0.158, 0.0905, 0.9532], ["C", "4a", 0.1663, 0.0951, 0.4304], ["C", "4a", 0.3211, 0.0474, 0.8965], ["C", "4a", 0.3248, 0.0459, 0.3849], ["H", "4a", 0.0635, 0.249, 0.7283], ["H", "4a", 0.1691, 0.1576, 0.4224], ["H", "4a", 0.2675, 0.251, 0.7433], ["H", "4a", 0.3908, 0.4311, 0.5398], ["H", "4a", 0.3985, 0.4128, 0.0175], ["H", "4a", 0.434, 0.0751, 0.3465], ["O", "4a", 0.3019, 0.2392, 0.0822], ["O", "4a", 0.4518, 0.2726, 0.5331], ["N", "4a", 0.1595, 0.2575, 0.7931], ["S", "4a", 0.1423, 0.2097, 0.9771], ["Cl", "4a", 0.0226, 0.3925, 0.3356]]}}, "notes_on_the_results": {"notes": ["DFT reaches this structure both by itself and after a learned potential has taken the relaxation's first steps. No distortion of lower symmetry was looked for, except any that an order of spins or orbitals brings, so the crystal may be unstable against one.", "Its volume ends 6% smaller than in the measured structure from which it began. The calculation leaves out thermal and zero-point expansion.", "The strongest bonds, judged by their lengths, form separate C₆H₆O₂NSCl groups, and the shortest contact between those is H–O at 1.89 Å. Between atoms other than H it is O–N at 2.84 Å.", "The relaxed crystal is itself among the listed phases, and the Materials Project or the COD lists a sample in its space group.", "No moments survive from a start with parallel spins.", "The band gap is indirect, from a point near k = (0.11, 0, −0.44) to the zone-boundary point k = (0, 1, 0). The least direct gap lies at Γ. Here k is in the reciprocal axes of the conventional cell."]}, "run_times": {"relaxation_and_ground_state": ["The learned potential PET-MAD, first guess at the structure, which DFT may not use (34 atoms): 25 s on 4 vCPUs (AMD EPYC).", "r²SCAN+rVV10 single point, 2 runs (34 atoms, 36 k-points, spin-polarised): 15 to 18 s each on 16 vCPUs (AMD EPYC).", "r²SCAN+rVV10 relaxation, 4 runs (34 atoms): from 12 s (3×3×3 k-mesh, 7 steps) to 40 s (3×3×3 k-mesh, 9 steps) on 16 vCPUs, summing to 1.7 min.", "r²SCAN+rVV10 single point with band energies, 2 runs (34 atoms, 36 k-points): 11 s (bands at 21 k-points) and 17 s (bands at 68 k-points) on 16 vCPUs (AMD EPYC).", "Together these used 45 vCPU-minutes."]}}